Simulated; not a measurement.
{"formula": "Tb4Ni11In20", "space_group": "C2/m", "property": "Bader charges", "method": {"name": "r²SCAN, with Bader's analysis of the density", "program": "our DFT code", "known_error": "In our tests on ten compounds of lanthanides with 4f in the core, our DFT code's charge on the lanthanide was 0.03 to 0.08 e higher than VASP's, and no other element's differed by more."}, "notes": ["Sites are numbered by element in the order of the structure's list, and are given only where an element's atoms differ by 0.05 e or more.", "A Bader charge is not an oxidation state: in a salt it's usually smaller, and in an alloy it also counts how the atoms share the space.", "Our own script averages the atoms' charges, and gives any maximum of the density on a bond between two like atoms of a non-metal or metalloid to those atoms.", "Electrons between the atoms, as in an electride, count as an atom's unless the density has a maximum there.", "The remaining notes are on the crystal's structure and ground state.", "Tb is calculated as trivalent, with its 4f electrons held in the core, so their moment and levels are left out. Its PAW file is pslibrary's, regenerated with an added f projector that was set by agreement with VASP."], "structure": {"cell": {"a": 22.506, "b": 4.314, "c": 16.501, "beta": 124.68}, "sites": [["Tb", "4i", 0.2719, 0, 0.6753], ["Tb", "4i", 0.3817, 0, 0.1684], ["Ni", "2a", 0, 0, 0], ["Ni", "4i", 0.0059, 0, 0.6943], ["Ni", "4i", 0.1528, 0, 0.3793], ["Ni", "4i", 0.2483, 0, 0.8838], ["Ni", "4i", 0.3659, 0, 0.3982], ["Ni", "4i", 0.4775, 0, 0.9001], ["In", "4i", 0.0406, 0, 0.8783], ["In", "4i", 0.1023, 0, 0.4916], ["In", "4i", 0.1107, 0, 0.1903], ["In", "4i", 0.1278, 0, 0.6962], ["In", "4i", 0.2037, 0, 0.0023], ["In", "4i", 0.2543, 0, 0.2097], ["In", "4i", 0.2978, 0, 0.4968], ["In", "4i", 0.3857, 0, 0.9488], ["In", "4i", 0.4364, 0, 0.71], ["In", "4i", 0.4906, 0, 0.405]], "relaxed_in": "r²SCAN", "starting_structure": "a calculated one from the Materials Project"}, "values": {"mean_charges_e": {"Tb": 1.47, "Ni": -0.58, "In": 0.02}, "charges_of_unlike_sites_e": {"Ni1": -0.28, "Ni2": -0.65, "Ni3": -0.64, "Ni4": -0.68, "Ni5": -0.61, "Ni6": -0.46, "In1": -0.07, "In2": 0.12, "In3": -0.06, "In4": 0.01, "In5": -0.12, "In6": -0.17, "In7": -0.05, "In8": 0.24, "In9": 0.2, "In10": 0.14}, "mean_basin_volumes_Å3": {"Tb": 17.9, "Ni": 15.7, "In": 20.7}}, "ground_state": {"method": "r²SCAN", "program": "our DFT code", "energy_above_hull_meV_per_atom": 11, "magnetic_order_without_4f_moments": "none"}, "run_times": {"this_property": ["Our DFT code, r²SCAN single point with Bader charges (35 atoms, 144 k-points): 1.7 min on 16 vCPUs (AMD EPYC)."]}}